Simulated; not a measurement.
{"formula": "CrRu3Si2", "space_group": "P4/mmm", "property": "magnetocrystalline anisotropy and orbital moments", "method": {"name": "r²SCAN with spin–orbit coupling, in the projected form, by second variation, summed by tetrahedra", "program": "dft", "known_error": "On 20 ferromagnetic metals in our tests, given their measured structures and orders, it had the measured easy direction for 16 and the anisotropy constant within a factor of two for 10, but another order can reverse its sign. r²SCAN has no unique form for spins that can tilt. On 60 random magnets with small cells, in the DFT code but with smearing, older PAW data and coarser k-meshes, the spin–orbit part in its multicollinear form, which we trust less, differed from the projected form's by a median of 21%, and had the other sign for 6. In the projected form, second variation came within 10% of self-consistent runs for 56 of the 58 of those that had both."}, "notes": ["In the calculated order, spins are opposed in all of the Cr–Cr pairs at 2.90 Å and in none at 4.11 Å. The real crystal's pattern can be another.", "The anisotropy is for 0 K, and includes the dipolar energy. We haven't tested the orbital moments against measurements.", "The remaining notes are on the crystal's structure and ground state.", "r²SCAN puts the magnetic metals Cr, Fe and Co too low in energy beside many of their compounds, so one that has been made can seem unstable, most of all where that element is among its competing phases.", "r²SCAN can give a metal moments that are too large, or that the real one lacks, and can choose the wrong order."], "structure": {"cell": {"a": 2.905, "c": 9.024}, "sites": [["Cr", "1a", 0, 0, 0], ["Ru", "1d", 0.5, 0.5, 0.5], ["Ru", "2h", 0.5, 0.5, 0.1836], ["Si", "2g", 0, 0, 0.3346]], "relaxed_in": "r²SCAN", "starting_structure": "a calculated one from the Alexandria database"}, "values": {"anisotropy_constant_MJ_per_m3": 0.6, "anisotropy_energy_meV_per_magnetic_atom": 0.29, "easy_axis": "c", "direction_is_clear_of_the_k_point_error": true, "orbital_moments_μB": {"spins along c": {"Cr": -0.003}, "spins along a": {"Cr": -0.016}}}, "ground_state": {"method": "r²SCAN", "program": "dft", "energy_above_hull_meV_per_atom": 97, "magnetic_order": "antiferromagnetic"}, "notes_on_the_results": {"notes": ["Spin–orbit coupling is added to the collinear state by second variation. In r²SCAN the spin moments within atomic spheres are Cr ±2.64 μB.", "The easy axis is c. Spins at right angles to it, along a, cost 0.286 meV per magnetic atom more, so K = 0.60 MJ/m³, to within about 0.03 from the k-points and how they are summed.", "In meV per magnetic atom, the energy along a less that along c is made of +0.251 from spin–orbit coupling in second variation with smearing, +0.000 from removing the smearing and +0.034 from the dipolar fields between the atoms (without a sample's shape). Half the change in each element's spin–orbit energy is Cr +0.021, Ru +0.221, Si −0.001. That splits what two elements cause together equally between them, and would add up to the first part if second order were exact.", "Orbital moments are means over a site's atoms, projected on orthogonalised (Löwdin) atomic orbitals, in second variation, and positive where parallel to the atom's spin.", "The dipolar part is summed over the spin density of the run without spin–orbit coupling. It leaves out each atom's field on itself, taking an atom to be all the points that lie nearest to it.", "In its projected form, r²SCAN sees the spin density only along the direction that is being tested, so a tilt of the spins away from that direction has no exchange field.", "The finest k-mesh has 1,944 points. The directions' energies are summed on it by tetrahedra, which have no smearing but converge more slowly with the k-mesh. The density, the spin and orbital moments and the elements' shares have a Gaussian smearing of 0.1 eV. The PAW data and the cutoff, of 528 eV, are the defaults of the DFT code."]}, "run_times": {"this_property": ["r²SCAN single point (12 atoms, 243 k-points, spin-polarised): 19 s on 4 vCPUs (Intel Xeon).", "NumPy and SciPy, dipolar sum over the spin density: 7 s on 4 vCPUs (Intel Xeon).", "r²SCAN single point with force-theorem magnetic anisotropy, continued from the converged state (12 atoms, 243 k-points, 1,944-point k-mesh for the non-self-consistent bands, spin-polarised): 3.3 min on 4 vCPUs (Intel Xeon).", "Together these used 15 vCPU-minutes."]}}